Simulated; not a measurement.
{"formula": "ZrCl3", "space_group": "P6_3/mcm", "property": "relaxed structure and ground state", "method": {"name": "LAK", "program": "VASP 6.6.1", "in_general": "The crystal is relaxed with density functional theory in VASP, a plane-wave PAW code, using LAK, a meta-GGA functional, with spin. DFT starts from a learned potential's guess (PET-MAD or PET-OMat) where that lies near the starting structure, and from the starting structure too where the guess goes far. A few collinear magnetic orders are tried wherever a moment survives, and the relaxation keeps the starting symmetry unless such an order lowers it. All this is at 0 K, for perfectly ordered crystals, without zero-point energy, spin–orbit coupling, a Hubbard U or long-range dispersion forces. VASP gives the energies, forces and stresses, and our own optimiser moves the atoms and the cell, with the stress corrected for the finite cutoff.", "caveats": ["This is the usual hexagonal ZrCl₃. We have no sound measured structure of a monoclinic one."]}, "values": {"volume_Å3_per_atom": 26.98, "density_g_per_cm3": 3.04, "formation_energy_eV_per_atom": -2.136, "band_gap_eV": 0.53, "least_direct_gap_eV": 0.73, "magnetic_order": "antiferromagnetic", "net_spin_moment_μB_per_formula_unit": 0.0, "largest_atomic_spin_moment_μB": 0.21}, "structure": {"cell": {"a": 6.386, "c": 6.112}, "sites": [["Zr", "2b", 0, 0, 0], ["Cl", "6g", 0.3236, 0, 0.25]], "relaxed_in": "LAK", "starting_structure": "a calculated one from the Materials Project", "before_relaxation": {"space_group": "P6_3/mcm", "cell": {"a": 6.536, "c": 6.049}, "sites": [["Zr", "2b", 0, 0, 0], ["Cl", "6g", 0.3141, 0, 0.25]]}}, "notes_on_the_results": {"notes": ["Relaxed ZrCl₃: space group P6_3/mcm, 8 atoms in the primitive cell, 26.98 Å³ per atom, 3.04 g/cm³", "Neighbours: Zr has 6 Cl at 2.57 Å and 2 Zr at 3.06 Å [ZrCl₆ octahedron]. Cl has 2 Zr at 2.57 Å (73° apart).", "The strongest bonds, judged by their lengths, form chains, and the shortest contact between those is Cl–Cl at 3.74 Å.", "Formation energy: −2.136 eV per atom, from hcp Zr (space group P6_3/mmc) and Cl₂ molecules.", "Magnetism: antiferromagnetic, with no net moment. Spins are opposed in all of the Zr–Zr pairs at 3.06 Å. The spins form alternating (001) layers, 3.1 Å apart. The moments within atomic spheres, whose radii are about 0.4 of each atom's shortest bond and so grow with it, are Zr ±0.21 μB. Pairing the atoms along its chains wasn't tried, and may give a lower state.", "This is the lowest state found from seven collinear starts. With each relaxed and with the full k-points, this state lies 11.2 meV per Zr below the state without moments.", "Band gap (LAK): 0.53 eV, indirect, from a point near k = (0.33, 0, 0.5) to M. The least direct gap is 0.73 eV, at L. Here k is in the reciprocal axes of the conventional cell."]}, "run_times": {"this_calculation": ["VASP, LAK single point, 4 runs (8 atoms, light settings): from 4.7 min (768 k-points) to 13 min (800 k-points, spin-polarised) on 4 vCPUs (AMD EPYC), summing to 28 min.", "VASP, LAK single point, 5 runs (spin-polarised, light settings): from 2.9 min (8 atoms, 800 k-points) to 36 min (16 atoms, 400 k-points) on 16 vCPUs, summing to 91 min.", "The learned potential PET-OMat, finite-difference Hessian to precondition DFT's relaxation, 3 runs (8 atoms): 9 to 22 s each on 4 vCPUs (AMD EPYC), summing to 41 s.", "VASP, LAK relaxation, 2 runs (8 atoms): 8.4 min (1,250 k-points, 4 steps) and 14 min (2,401 k-points, 3 steps) on 16 vCPUs (AMD EPYC).", "VASP, LAK relaxation (8 atoms, 1,250 k-points, spin-polarised, 4 steps): 9.3 min on 32 vCPUs (AMD EPYC).", "VASP, LAK single point with band energies (8 atoms, 1,250 k-points, bands at 669 k-points, spin-polarised): 57 min on 16 vCPUs (AMD EPYC).", "Together these used 52 vCPU-hours."]}}